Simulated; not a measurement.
{"formula": "InGaO3", "space_group": "P6_3/mmc", "property": "point defect", "of": {"defect": "Si on Ga's site"}, "method": {"name": "DD-RSH-CAM supercell at one k-point, with the atoms relaxed from where r²SCAN left them after a search in PBEsol, and corrected for its size, with r²SCAN's changes of energy in a larger supercell of 190 atoms", "program": "VASP 6.6.1, with our DFT code for the band gap and the permittivities, and pydefect 0.10.1 for the correction", "known_error": "Seventeen donors' levels were 0.19 eV from measured ones on average, but the six deeper than 0.1 eV were 0.4 off and the worst 1.7; those tests had no larger supercell and no relaxation in the hybrid."}, "notes": ["Charges from +1 to −1 were calculated, in a supercell of 90 atoms whose images lie 10.0 Å apart. There, at one mean-value k-point, away from Γ, VASP relaxed ten defect structures with PBEsol, and then, with r²SCAN, the best at each charge that the defect held. A relaxation stops, often at its first step in the second functional, once it is predicted to gain under 4 meV more in the first or 8 meV in the second, and that gain is counted. One that runs out of steps may have up to 50 meV left. The size correction (after Kumagai and Oba) uses a static permittivity of 9.6 to 16.1 by axis.", "Only the nearest neighbours are listed, so longer bonds may be left out.", "The remaining notes are on the crystal's structure and ground state.", "The gap of an oxide of Zn, Cd, In or tetravalent Sn in r²SCAN is often half the real one."], "caution": "Some of these results are doubtful; see the notes after them.", "structure": {"cell": {"a": 3.321, "c": 12.045}, "sites": [["In", "2a", 0, 0, 0], ["Ga", "2c", "1/3", "2/3", 0.25], ["O", "2b", 0, 0, 0.25], ["O", "4f", "1/3", "2/3", 0.0875]], "relaxed_in": "r²SCAN", "starting_structure": "a measured one from the Crystallography Open Database"}, "values": {"host_band_gap_eV": 4.49, "stable_charges": [1, 0], "transition_levels": [{"charges": "+1/0", "above_valence_band_eV": 4.46, "below_conduction_band_eV": 0.02, "kind": "shallow donor"}]}, "ground_state": {"method": "r²SCAN", "program": "our DFT code", "energy_above_hull_meV_per_atom": 0, "magnetic_order": "none"}, "notes_on_the_results": {"notes": ["VASP then relaxed the perfect cell and two of the defect's structures in DD-RSH-CAM, on the same lattice. The perfect cell's atoms hardly moved. The valence-band top is the perfect cell's highest level, moved by r²SCAN's step from its k-point to the true top, and the gap of 4.5 eV is DD-RSH-CAM's by our DFT code. DD-RSH-CAM's share of exact exchange falls from 100% at short range to 24% at long range, which is the inverse of the crystal's electronic permittivity, and is half way between at 0.3 Å.", "With r²SCAN, VASP also relaxed the states that are stable or nearly so in a larger supercell, of 190 atoms whose images lie 13.8 Å apart, and corrected them likewise. That changed their energies by −0.01 eV at +1. DD-RSH-CAM wasn't run in that cell, and its energies at those charges are given the same changes.", "As the Fermi level rises through the gap, the defect's charge goes from +1 to 0. (+1/0) is shallow: no deeper state of its electron was found, and a hydrogen-like model with a calculated band mass of 0.23 free-electron masses binds it by roughly 0.024 eV. No negative state was found to be stable in the gap.", "Counting from the valence-band top, the study from r²SCAN's energies, in HSE06's gap of 3.3 eV, has (+1/0) shallow, about 0.024 eV from the conduction-band bottom by a hydrogen-like model.", "At a charge of +1, it has 5 O at 1.72 to 1.83 Å, where Ga had 5 O at 1.92 to 1.96 Å.", "In DD-RSH-CAM some of the charge is in a band at a charge of 0, so that state is left out.", "The defect's own relaxation in DD-RSH-CAM gained 0.02 eV at +1.", "At a charge of −1 the extra electrons spread widely from each of the search's usual starting structures that settled in PBEsol, whose conduction band lies too low. So four distorted starting structures were relaxed again at a k-point where that band lies 1.38 eV higher. None gave a settled structure with those electrons localised in the gap. A DX centre isn't ruled out.", "These further numbers aren't settled. A state at a charge of 0 isn't counted, since some of the charge is in a band. If it is counted, then by DD-RSH-CAM's own states, at +1 and 0, (+1/0) lies 0.26 eV inside the conduction band. The energy of so spread an electron depends on the cell. At its one k-point, the perfect crystal's lowest empty level lies 0.89 eV above the conduction-band bottom, and the electron gains up to 0.43 eV by exchange with itself.", "A shallow level's depth isn't the hybrid's own, since the model takes its mass and permittivity from the study in r²SCAN. In our tests on nine oxides of Zn, Cd or main-group metals, DD-RSH-CAM's gap was always wider than the measured one, by 0.7 eV on average. So this gap may be too wide, and levels may lie nearer one edge or both than is given."]}, "run_times": {"this_property": ["Our DFT code, r²SCAN DFPT permittivity and Born charges with their ground state (10 atoms, 192 k-points, further k-points of its own for the field's response): 15 s on 16 vCPUs (AMD EPYC).", "Our DFT code, RPA@r²SCAN dielectric matrix at one q-point with its ground state (10 atoms, 9 k-points, 1,033 empty bands, 150 eV screening cutoff): 6 s on 16 vCPUs (AMD EPYC).", "Our DFT code, DD-RSH-CAM single point (10 atoms, 98 k-points): 25 s on 16 vCPUs (AMD EPYC).", "Our DFT code, DD-RSH-CAM's screened stand-in single point with band energies (10 atoms, 98 k-points, bands at 5 k-points): 49 s on 16 vCPUs (AMD EPYC).", "Our DFT code, r²SCAN single point (10 atoms, 98 k-points): 6 s on 4 vCPUs (Intel Xeon Platinum 8259CL).", "Our DFT code, HSE06 single point with band energies (10 atoms, 98 k-points, bands at 5 k-points): 22 s on 16 vCPUs (AMD EPYC).", "Our DFT code, r²SCAN single point with band energies (10 atoms, 243 k-points, bands at 4 k-points): 4 s on 4 vCPUs (AMD EPYC 9R05).", "Our DFT code, r²SCAN DFPT Γ-point phonons, permittivity and Born charges with their ground state (10 atoms, 192 k-points, further k-points of its own for the field's response): 4 s on one H100 GPU.", "pydefect, finite-size charge corrections, 11 runs: 2 to 17 s each on 4 vCPUs (AMD EPYC), summing to 41 s.", "Its runs, timed or not, include those on the perfect crystal, and the semilocal search for the defect's structures."]}}